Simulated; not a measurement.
{"formula": "Na2CoTiF8", "space_group": "Cmmm", "property": "refractive index and optical absorption", "method": {"name": "r²SCAN+U by independent particles, moved to HSE06's gap, without excitons, local fields, phonons or spin–orbit coupling", "program": "dft", "known_error": "We have no test on magnets, and in our tests on 54 other crystals with direct gaps over 1.2 eV, it missed the refractive index measured below the gap by 3% on average."}, "notes": ["In a magnet one shift for all transitions is crude, and those within an ion's own shell, which colour many such crystals, are missing.", "The onsets share the error of HSE06's gap. In our tests on 44 magnetic insulators of 3d metals, HSE06 missed the measured gap, mostly an edge of absorption, by 0.7 eV on average, and was usually too wide.", "The remaining notes are on the crystal's structure and ground state.", "In our tests on five chlorides and bromides, the gap in r²SCAN with a U was up to 1.5 eV too narrow. We have tested no fluoride, whose gap may be several eV too narrow.", "r²SCAN+U can choose the wrong magnetic order, or give one to a crystal that really has none."], "caution": "Some of these results are doubtful; see the notes after them.", "structure": {"cell": {"a": 6.835, "b": 7.15, "c": 6.445}, "sites": [["Na", "4k", 0, 0, 0.2433], ["Co", "2b", 0.5, 0, 0], ["Ti", "2c", 0.5, 0, 0.5], ["F", "4g", 0.2243, 0, 0], ["F", "4h", 0.2281, 0, 0.5], ["F", "8n", 0, 0.3227, 0.2822]], "relaxed_in": "r²SCAN+U (U = 2.3 eV on Co and 1.4 eV on Ti)", "starting_structure": "a calculated one from the Alexandria database"}, "values": {"refractive_index_at_long_wavelengths": 1.5, "electronic_permittivity": 2.26, "refractive_index_at_589_nm": 1.52, "refractive_index_at_589_nm_by_polarisation": {"along a": 1.54, "along b": 1.48, "along c": 1.55}, "birefringence_at_long_wavelengths": 0.062, "birefringence_at_589_nm": 0.074, "abbe_number": 36, "onset_of_direct_absorption_at_1_per_μm_eV": 4.06, "onset_above_band_gap_eV": 0.73, "onset_of_direct_absorption_at_10_per_μm_eV": 4.14, "direct_absorption_at_589_nm_per_μm": 0, "efficiency_of_an_ideal_solar_cell_0.5_μm_thick_by_direct_absorption_percent": 0.2}, "ground_state": {"method": "r²SCAN+U", "program": "dft", "energy_above_hull_meV_per_atom": 61, "magnetic_order": "antiferromagnetic", "kind_of_order_is_decided_in_this_method": false}, "notes_on_the_results": {"notes": ["Every transition is moved up by 0.99 eV, which makes the least direct gap 3.33 eV, as in HSE06. That is also its band gap.", "The transition across r²SCAN+U's least direct gap is forbidden or nearly so: its Kane energy 2|p|²/m is under 0.01 eV. No transition at that point up to 3.0 eV higher has a mean Kane energy of 1 eV.", "Direct absorption that is under 1 per μm, but can still matter in a thick piece, begins at the least direct gap of 3.33 eV.", "Some polarisation reaches 1 per μm at 4.05 eV, but from 4.34 to 5.60 eV none does, and only at 5.82 eV do they all. By axis, it is first reached at 5.77 eV along a, 5.60 eV along b and 4.05 eV along c. In between, the strongest absorption falls back to 0.00 per μm, at 4.98 eV.", "Up to 10 eV, the mean ε₂, smoothed by 0.1 eV, has peaks of 0.72 at 4.2 eV, 3.6 at 7.2 eV and 1.1 at 8.3 eV.", "A weaker band lies below the main absorption, and the onset at 1 per μm may be either's.", "The remaining notes are on the crystal's structure and ground state.", "The magnetic order is undecided, since the lowest states are too close to rank with confidence."]}, "run_times": {"this_property": ["HSE06 single point with band energies (24 atoms, 30 k-points, bands at 4 k-points, spin-polarised): 1.7 min on 16 vCPUs (Intel Xeon).", "r²SCAN+U single point with independent-particle optics (24 atoms, 128 k-points, 192 bands, k·p interpolation between the k-points, spin-polarised): 2.5 min on 16 vCPUs (Intel Xeon).", "r²SCAN+U single point with independent-particle optics (24 atoms, 128 k-points, 1 k-point for the optics, 54 empty bands, spin-polarised): 48 s on 16 vCPUs (Intel Xeon).", "Together these used 81 vCPU-minutes."]}}